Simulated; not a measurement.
{"formula": "V3SbO9", "space_group": "Cc", "property": "electric field gradients and quadrupole couplings", "method": {"name": "r²SCAN", "program": "dft", "known_error": "In our tests on 74 crystals, 83 quadrupole couplings of various elements lay typically 10% from the measured ones, and within 25% four times in five, though small ones can be far off."}, "notes": ["The gradients are for atoms at rest. Vzz is the tensor's principal value of largest size. A coupling is the size of eQVzz/h, for the isotope's tabulated quadrupole moment Q (Stone, IAEA, INDC(NDS)-0833, 2021). A site's number counts its element's sites in the structure's order.", "Spin–orbit coupling is left out, which can move the gradients at and beside Sb. In our tests it moved some heavy elements' by next to nothing, and Bi's in Bi₂Se₃ by over half.", "The remaining notes are on the crystal's structure and ground state.", "In our tests on thirteen oxides of pentavalent V, the gap in r²SCAN was from 13% narrower than the measured one to 30% wider, and more often wider."], "caution": "Some of these results are doubtful; see the notes after them.", "values": {"sites": {"V1": {"Vzz_1e21_V_per_m2": 2.59, "asymmetry": 0.45, "isotope": "51V", "quadrupole_coupling_size_MHz": 3.26, "highest_NQR_line_MHz": 0.683}, "V2": {"Vzz_1e21_V_per_m2": -2.14, "asymmetry": 0.59, "isotope": "51V", "quadrupole_coupling_size_MHz": 2.69, "highest_NQR_line_MHz": 0.556}, "V3": {"Vzz_1e21_V_per_m2": -3.66, "asymmetry": 0.39, "isotope": "51V", "quadrupole_coupling_size_MHz": 4.6, "highest_NQR_line_MHz": 0.969}, "Sb": {"Vzz_1e21_V_per_m2": -28.0, "asymmetry": 0.16, "Vzz_axis": "at 33° to its shortest bond (to O)", "isotope": "121Sb", "quadrupole_coupling_size_MHz": 367, "highest_NQR_line_MHz": 110}, "O1": {"Vzz_1e21_V_per_m2": 4.43, "asymmetry": 0.15, "isotope": "17O", "quadrupole_coupling_size_MHz": 2.74, "highest_NQR_line_MHz": 0.819}, "O2": {"Vzz_1e21_V_per_m2": 5.79, "asymmetry": 0.58, "isotope": "17O", "quadrupole_coupling_size_MHz": 3.58, "highest_NQR_line_MHz": 1.02}, "O3": {"Vzz_1e21_V_per_m2": 6.62, "asymmetry": 0.22, "isotope": "17O", "quadrupole_coupling_size_MHz": 4.1, "highest_NQR_line_MHz": 1.22}, "O4": {"Vzz_1e21_V_per_m2": 2.26, "asymmetry": 0.13, "isotope": "17O", "quadrupole_coupling_size_MHz": 1.4, "highest_NQR_line_MHz": 0.418}, "O5": {"Vzz_1e21_V_per_m2": 6.63, "asymmetry": 0.42, "isotope": "17O", "quadrupole_coupling_size_MHz": 4.11, "highest_NQR_line_MHz": 1.19}, "O6": {"Vzz_1e21_V_per_m2": -1.66, "asymmetry": 0.96, "isotope": "17O", "quadrupole_coupling_size_MHz": 1.03, "highest_NQR_line_MHz": 0.274}, "O7": {"Vzz_1e21_V_per_m2": 3.22, "asymmetry": 0.85, "isotope": "17O", "quadrupole_coupling_size_MHz": 2.0, "highest_NQR_line_MHz": 0.541}, "O8": {"Vzz_1e21_V_per_m2": 3.28, "asymmetry": 0.31, "isotope": "17O", "quadrupole_coupling_size_MHz": 2.03, "highest_NQR_line_MHz": 0.598}, "O9": {"Vzz_1e21_V_per_m2": 4.36, "asymmetry": 0.77, "isotope": "17O", "quadrupole_coupling_size_MHz": 2.7, "highest_NQR_line_MHz": 0.741}}}, "structure": {"cell": {"a": 14.661, "b": 7.745, "c": 10.191, "beta": 130.83}, "sites": [["V", "4a", 0, 0.0581, 0], ["V", "4a", 0.0904, 0.4135, 0.9151], ["V", "4a", 0.3725, 0.1538, 0.5617], ["Sb", "4a", 0.2436, 0.2701, 0.7415], ["O", "4a", 0.0696, 0.2001, 0.9532], ["O", "4a", 0.085, 0.1163, 0.6088], ["O", "4a", 0.1227, 0.4495, 0.5726], ["O", "4a", 0.1984, 0.4144, 0.9106], ["O", "4a", 0.2599, 0.2063, 0.5642], ["O", "4a", 0.3139, 0.0893, 0.3719], ["O", "4a", 0.37, 0.4922, 0.8175], ["O", "4a", 0.4702, 0.3314, 0.6209], ["O", "4a", 0.4586, -0.0175, 0.7109]], "relaxed_in": "r²SCAN", "starting_structure": "a calculated one from the Alexandria database"}, "ground_state": {"method": "r²SCAN", "program": "dft", "energy_above_hull_meV_per_atom": 32, "magnetic_order": "none"}, "notes_on_the_results": {"notes": ["By Löwdin's projections, Sb's p orbital along the axis of Vzz holds 0.70 electrons, and the two across it 0.49 each on average. These counts move charge from anions to cations, so they compare only between sites with like neighbours, and to about 0.03 electron. In our tests such counts followed large changes of a gradient, but not always those of about 10%.", "Where the asymmetry is near 1, Vzz's sign and axis say little.", "The remaining notes are on the crystal's structure and ground state.", "The crystal's relaxation moved far from the starting structure."]}, "run_times": {"this_property": ["r²SCAN single point with electric field gradients (26 atoms, 96 k-points): 30 s on 16 vCPUs (AMD EPYC).", "r²SCAN single point (26 atoms, 96 k-points): 33 s on 16 vCPUs (AMD EPYC).", "Together these used 17 vCPU-minutes."]}}